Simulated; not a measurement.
{"formula": "Ag2MgSiS4", "space_group": "I-4", "property": "point defect", "of": {"defect": "Mg vacancy"}, "method": {"name": "r²SCAN supercell at one k-point, searched from several starting structures in PBEsol, corrected for its size, and set against HSE06's band edges", "program": "VASP 6.6.1, with our DFT code for the band edges and the permittivity, and pydefect 0.10.1 for the correction"}, "notes": ["Charges from +4 to −2 were calculated, in a supercell of 48 atoms whose images lie 10.5 Å apart. There, at one mean-value k-point, away from Γ, VASP relaxed 32 defect structures with PBEsol, and then, with r²SCAN, the best at each charge that the defect held. A relaxation stops, often at its first step in the second functional, once it is predicted to gain under 4 meV more in the first or 8 meV in the second, and that gain is counted. One that runs out of steps may have up to 50 meV left. The size correction (after Kumagai and Oba) uses a static permittivity of 7.3 to 7.9 by axis.", "The remaining notes are on the crystal's structure and ground state.", "r²SCAN puts Cu's and Ag's filled d levels too high, so such a compound's gap is typically 0.6 to 1.1 eV too narrow, and can close."], "caution": "Some of these results are doubtful; see the notes after them.", "values": {"host_band_gap_eV": 2.93, "stable_charges": [2, 0, -2], "further_charges_may_be_stable": true, "transition_levels": [{"charges": "+2/0", "above_valence_band_eV": 0.18, "below_conduction_band_eV": 2.75}, {"charges": "0/-2", "above_valence_band_eV": null, "below_conduction_band_eV": null}], "formation_energy_with_fermi_level_at_valence_band_top_eV": {"+3": 2.07, "+2": 1.49, "+1": 1.87, "0": 1.84, "-2": 3.47}, "formation_energy_with_fermi_level_in_mid_gap_eV": 0.54, "growth_for_these_energies": {"favours_the_defect": "most", "chemical_potentials_from_elements_at_0_K_eV": {"Mg": -3.49}, "in_equilibrium_with": ["the phases into which the crystal would decompose, in its place", "elemental S", "solid Ag₁₀Si₃S₁₁ from the Materials Project", "solid Ag₈SiS₆ from the Materials Project", "solid Mg₂SiS₄ from the Materials Project"]}, "opposite_growth": {"chemical_potentials_from_elements_at_0_K_eV": {"Mg": -2.96}, "in_equilibrium_with": ["the phases into which the crystal would decompose, in its place", "elemental Ag", "solid Ag₁₀Si₃S₁₁ from the Materials Project", "solid Ag₈SiS₆ from the Materials Project", "solid Mg₂SiS₄ from the Materials Project"], "adds_to_formation_energy_eV": 0.53}}, "structure": {"cell": {"a": 5.714, "c": 10.617}, "sites": [["Ag", "2a", 0, 0, 0], ["Ag", "2c", 0, 0.5, 0.25], ["Mg", "2b", 0, 0, 0.5], ["Si", "2d", 0, 0.5, 0.75], ["S", "8g", 0.2088, 0.276, 0.6348]], "relaxed_in": "r²SCAN", "starting_structure": "a calculated one from the Alexandria database"}, "ground_state": {"method": "r²SCAN", "program": "our DFT code", "energy_above_hull_meV_per_atom": 6, "magnetic_order": "none"}, "notes_on_the_results": {"notes": ["Aligned by the mean electrostatic potential, HSE06's valence-band top lies 0.53 eV below r²SCAN's, and its conduction-band bottom 0.16 eV above r²SCAN's, whose gap is 2.24 eV with the supercell's settings. Unless it is said below, a deep level stays put while those edges move, so its depth changes by that edge's shift.", "The level (+2/0) takes more than one electron at once (negative U), and there the charge +1 lies 0.21 eV higher. It isn't clear whether one of its orbitals shifts with a band edge from r²SCAN to HSE06, which leaves its acceptor level (between 0.36 and 0.82 eV above the valence-band top) unsettled.", "At a charge of −2, its 4 nearest S (at first 2.44 Å away) move about 0.15 Å inwards. At a charge of 0, its 4 nearest S (at first 2.44 Å away) move by 0.1 to 0.6 Å inwards, and two S have formed a bond of 2.11 Å. At a charge of +2, one S atom nearby moves 2.2 Å, into the empty site, and then has 2 S at 2.07 to 2.14 Å.", "These energies put the crystal 6 meV per atom above its competing phases of other formulas, which is within the functional's error, so it is taken as level with them, which narrows the chemical potentials' range or fixes them.", "At a charge of 0 the defect can capture an electron from the conduction-band bottom, which frees 2.04 eV. Its luminescence isn't settled, since its level (0/−1) turns on whether one of its orbitals moves with a band edge, which is in doubt, so these numbers are only for information. The atoms then move, by 17.2 amu^½ Å in mass-weighted distance, and give 2.62 eV to phonons, which is more than that, so it gives off no light. Of that relaxation, 0.10 eV is the correction for the cell's size, mostly for the ions' polarisation beyond it. The motion and its forces are only those within the cell. By the forces that set off that motion, the phonons' mean energy is 27 meV, and so the Huang–Rhys factor is 98. The two states' parabolas cross 0.03 eV up, which is the classical barrier to capture without light. Any error in HSE06's gap passes into these energies. This capture is at the level (0/−1), 0.89 eV above the valence-band top and 2.04 eV below the conduction-band bottom. That isn't among the levels above, since the state at a charge of −1 misses being stable by 0.07 eV where it comes nearest. In that state, with one unpaired electron, its 4 nearest S (at first 2.44 Å away) move about 0.1 Å inwards.", "At a charge of +1 and 0 at least one starting structure didn't settle, or rearranged the whole cell, and is left out. At a charge of 0 or above, the vacancy's holes can bond the anions around it in many ways. So further starting structures brought those anions together, or moved one towards the empty site. The most promising new structures, if any, were also relaxed in r²SCAN, and count where it finds them clearly lower. A still lower one isn't ruled out. That near the valence-band top, and at so high a charge, (+2/0) may not lie in the gap at all, given the error of the correction for the cell's size.", "Where this defect's charge is +4, +3 or +2, an atom has left its site, or a carrier lies some way off, so the defect has no clear centre. The size correction's point charge is then put at whichever of several places, among the defect's parts, makes the correction largest. One point charge describes so extended a defect only roughly, so those energies and their levels are less sure.", "These further numbers aren't settled. At a charge of −1 the search for a trapped hole found one that is bound by 1.11 eV, but only 18% of it lies on its leading atom. The distortion that traps the hole costs 0.28 eV, so that its light would peak at 1.54 eV.", "These numbers aren't settled, and are only for information. With the Fermi level at the valence-band top, the formation energy came out at 2.73 eV at a charge of −1. Counted from the valence-band top, the runs put the level (0/−2) at 0.81 eV.", "With the Fermi level at the valence-band top, the formation energy is 2.90 eV at a charge of +4. By these runs that charge is never stable, and in a larger cell the defect may not keep it.", "With the Fermi level less than 1.20 eV below the conduction-band bottom its energy is below zero, so it would form until it had pushed the Fermi level back.", "At a charge of +3, where it isn't stable, the last carriers may be the band's own, which only so small a cell holds near the defect. The level (+2/0) lies inside r²SCAN's own valence band, and would leave the gap if it moved with that edge to HSE06's. Only the nearest neighbours are listed, so longer bonds may be left out. HSE06 often makes so wide a gap too narrow, by a few tenths of an eV or, in the widest, by over 2 eV, so levels may lie further from one edge or both than is given, and one just inside the true gap may be missed. The edges' error also passes into the formation energies of charged states, and of those with a shallow or localised carrier."], "on_the_method": {"known_error": "This sort of defect wasn't checked systematically, but donors' levels deeper than 0.1 eV were 0.4 eV from measured ones on average, and anion vacancies' 0.6 eV; formation energies were 0.5 eV off for Schottky and Frenkel pairs, nearly all in halides, and a like calculation of neutral oxygen vacancies was 0.8 eV off."}}, "run_times": {"this_property": ["Our DFT code, r²SCAN single point (8 atoms, 4×4×4 k-mesh): 7 s on 4 vCPUs (Intel Xeon).", "Our DFT code, HSE06 single point with band energies (8 atoms, 4×4×4 k-mesh, bands at 1 k-point): 26 s on 16 vCPUs (Intel Xeon).", "Our DFT code, r²SCAN single point with band energies (8 atoms, 5×5×5 k-mesh, bands at 4 k-points): 6 s on 4 vCPUs (Intel Xeon).", "Our DFT code, r²SCAN DFPT Γ-point phonons, permittivity and Born charges with their ground state (8 atoms, 5×5×5 k-mesh, further k-points of its own for the field's response): 38 s on 16 vCPUs (Intel Xeon).", "pydefect, finite-size charge corrections, 39 runs: 2 to 4 s each on 4 vCPUs (AMD EPYC), summing to 1.8 min.", "Its runs, timed or not, include those on the perfect crystal, and any on an element, but not those behind its hull of competing phases."]}}